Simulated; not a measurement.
{"formula": "Ra2AgF6", "space_group": "Cmce", "property": "electric field gradients and quadrupole couplings", "method": {"name": "r²SCAN", "program": "dft", "known_error": "In our tests on 74 crystals, none a known magnet or with a U, 83 quadrupole couplings lay typically 10% from the measured ones, but small ones can be far off, and in four salts with nearly degenerate d orbitals Fe's Mössbauer splittings were mostly 1.6 to 3 times too large."}, "notes": ["The gradients are for atoms at rest. Vzz is the tensor's principal value of largest size. A site's number counts its element's sites in the structure's order.", "We haven't compared a gradient at Ra with measurement, so the known error doesn't cover it.", "The gradients are those of the magnetic state, whose order, uneven filling of the orbitals or slight distortion can give a site a gradient or an asymmetry that the structure's symmetry forbids. Where it makes a site's atoms differ, the largest is given.", "The values leave out spin–orbit coupling.", "The remaining notes are on the crystal's structure and ground state.", "Nearly all the compounds of Ra from which the hull is built are copies of like elements' compounds, so a missing competing phase is likelier than usual.", "r²SCAN can choose the wrong magnetic order, or give one to a crystal that really has none."], "caution": "The crystal's structure or ground state is in some doubt; see the notes after the results.", "structure": {"cell": {"a": 16.292, "b": 6.218, "c": 6.163}, "sites": [["Ag", "4a", 0, 0, 0], ["Ra", "8d", 0.3466, 0, 0], ["F", "8d", 0.1275, 0, 0], ["F", "8e", 0.25, 0.252, 0.25], ["F", "8f", 0, 0.1519, 0.3079]], "relaxed_in": "r²SCAN", "starting_structure": "a guess, made by putting other elements into another crystal's structure, with its cell estimated from like compounds, by learned potentials and a fit to DFT's volumes"}, "values": {"sites": {"Ag": {"Vzz_1e21_V_per_m2": -12.1, "asymmetry": 0.05, "Vzz_axis": "at 90° to its shortest bond (to F)"}, "Ra": {"Vzz_1e21_V_per_m2": 11.0, "asymmetry": 0.46}, "F1": {"Vzz_1e21_V_per_m2": 9.26, "asymmetry": 0.04}, "F2": {"Vzz_1e21_V_per_m2": 0.57, "asymmetry": 0.16}, "F3": {"Vzz_1e21_V_per_m2": 9.76, "asymmetry": 0.07}}}, "ground_state": {"method": "r²SCAN", "program": "dft", "energy_above_hull_meV_per_atom": 0, "magnetic_order": "ferromagnetic", "kind_of_order_is_decided_in_this_method": false}, "notes_on_the_results": {"notes": ["Among the atoms of Ag, Vzz lies along 2 different directions.", "By Löwdin's projections, Ag's d orbitals hold 9.38 electrons, and dxy + dx²−y² − (dxz + dyz)/2 − dz² is −0.50, with z along the axis of Vzz. These counts move charge from anions to cations, so they compare only between sites with like neighbours, and to about 0.03 electron. A positive imbalance makes Vzz more positive, but uneven p orbitals, which aren't counted, often outweigh it.", "The remaining notes are on the crystal's structure and ground state.", "The magnetic order is undecided, since the lowest states are too close to rank with confidence.", "Without a U, the gap in r²SCAN of a compound with moments on an open d shell can be several times too narrow."]}, "run_times": {"this_property": ["r²SCAN single point with electric field gradients (18 atoms, 120 k-points, spin-polarised): 36 s on 16 vCPUs (Intel Xeon).", "r²SCAN single point (18 atoms, 120 k-points, spin-polarised): 36 s on 16 vCPUs (Intel Xeon).", "Together these used 19 vCPU-minutes."]}}